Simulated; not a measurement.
{"formula": "NaBa2AmO6", "space_group": "Fm-3m", "property": "electric field gradients and quadrupole couplings", "method": {"name": "r²SCAN", "program": "dft", "known_error": "In our tests on 74 crystals, 83 quadrupole couplings of various elements lay typically 10% from the measured ones, and within 25% four times in five, though small ones can be far off."}, "notes": ["The gradients are for atoms at rest. Vzz is the tensor's principal value of largest size. A coupling is the size of eQVzz/h, for the isotope's tabulated quadrupole moment Q (Stone, IAEA, INDC(NDS)-0833, 2021).", "Spin–orbit coupling is left out, which can move the gradients at and beside Am. In our tests it moved some heavy elements' by next to nothing, and Bi's in Bi₂Se₃ by over half.", "The remaining notes are on the crystal's structure and ground state.", "Nearly all the compounds of Am from which the hull is built are copies of like elements' compounds, so a missing competing phase is likelier than usual.", "In our tests against measurement, r²SCAN bound trivalent americium too weakly, by about 0.8 eV for each Am atom, and tetravalent by 0.4. So it can make americium divalent where it really isn't.", "The gap in r²SCAN is typically 20 to 30% too narrow, by our tests."], "structure": {"cell": {"a": 8.483}, "sites": [["Na", "4a", 0, 0, 0], ["Ba", "8c", 0.25, 0.25, 0.25], ["Am", "4b", 0.5, 0.5, 0.5], ["O", "24e", 0.2674, 0, 0]], "relaxed_in": "r²SCAN", "starting_structure": "a guess, made by putting other elements into another crystal's structure, with its cell estimated from like compounds, by learned potentials and a fit to DFT's volumes"}, "values": {"sites": {"Na": {"Vzz_1e21_V_per_m2": 0.0}, "Ba": {"Vzz_1e21_V_per_m2": 0.0}, "Am": {"Vzz_1e21_V_per_m2": 0.0}, "O": {"Vzz_1e21_V_per_m2": 5.03, "asymmetry": 0.0, "Vzz_axis": "along ⟨100⟩ (towards a neighbouring Am)", "isotope": "17O", "quadrupole_coupling_size_MHz": 3.12, "highest_NQR_line_MHz": 0.935}}}, "ground_state": {"method": "r²SCAN", "program": "dft", "energy_above_hull_meV_per_atom": 10, "magnetic_order": "none"}, "notes_on_the_results": {"notes": ["Among the atoms of O, Vzz lies along 3 different directions.", "By Löwdin's projections, O's p orbital along the axis of Vzz holds 1.49 electrons, and the two across it 1.64 each on average. These counts move charge from anions to cations, so they compare only between sites with like neighbours, and to about 0.03 electron. In our tests an imbalance of under 0.2 electron followed the gradient poorly."]}, "run_times": {"this_property": ["r²SCAN single point with electric field gradients (10 atoms, 7×7×7 k-mesh): 12 s on 4 vCPUs (Intel Xeon).", "r²SCAN single point (10 atoms, 7×7×7 k-mesh): 14 s on 4 vCPUs (Intel Xeon).", "Together these used 1.7 vCPU-minutes."]}}